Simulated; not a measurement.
{"formula": "C10H10N4O8U", "space_group": "P-1", "property": "relaxed structure and formation energy", "method": {"name": "r²SCAN+rVV10", "program": "dft", "known_error": "On molecular and organic crystals with hydrogen in our tests, none with a Hubbard U, it put 14 formation energies 0.1 eV per atom below their measured enthalpies, and made volumes 5% too small, on average. Its competing phases and elements may have used any of our builds. Put on one zero, their energies agreed within 0.13 meV per atom in nine of ten, but about one magnetic run in fifty ended in another state."}, "notes": ["The values with spin–orbit coupling rest on a further run, with no atom moved. All the others leave it out. With Pa to Cm we haven't tested the coupling's effect on the formation energy against measurement, and it can differ much between functionals and between programs.", "The hull is built from a list of measured and predicted phases of these elements, in the same method. Most of those were relaxed by a learned potential and then loosely by DFT, which in a few left the potential's cell as it was.", "In our tests the cohesive energies of Th to Cm missed by up to 1 eV per atom.", "The formation energy leaves out zero-point energy, which matters with so much hydrogen.", "The cohesive energy is relative to free atoms, and not to free molecules.", "An organic compound can lie far above the hull and still keep, since its bonds change only over high barriers.", "The groups are judged by their atoms' distances, and leave out bonds to metals.", "A label such as C1 counts that element's sites, in the structure's order.", "Our list of phases has no other structure of this formula, so none was compared.", "Uranium has no stable isotope, so this crystal is radioactive.", "In a crystal of molecules, the gap in r²SCAN+rVV10 was typically 35 to 45% narrower than by G₀W₀ in our tests.", "With spin–orbit coupling a gap in r²SCAN+rVV10 is usually too narrow, so it needn't be nearer the real one than the gap without."], "caution": "Some of these results are doubtful; see the notes after them.", "values": {"formation_energy_eV_per_atom": -0.718, "energy_above_hull_meV_per_atom": 213, "cohesive_energy_eV_per_atom": 5.22, "band_gap_eV": 2.33, "gap_is_direct": true, "least_direct_gap_eV": 2.33, "density_g_per_cm3": 2.66, "volume_Å3_per_atom": 10.43, "magnetic_order": "none", "formation_energy_with_spin_orbit_eV_per_atom": -0.721, "band_gap_with_spin_orbit_eV": 2.15, "least_direct_gap_with_spin_orbit_eV": 2.15, "covalent_groups_of_non_metals_per_formula_unit": {"C5H3N2O2": 2, "H2O": 2}, "dimensions_of_bonding": 0, "is_polar": false, "nearest_neighbours_Å": {"O–H": 0.97, "C–H": 1.08, "C–O": 1.23, "C–N": 1.33, "U–O": 1.77}, "neighbours": {"U": "5 O (2 at 1.77 to 1.78 and 3 at 2.30 to 2.35 Å, the nearest two 177° apart) and 2 N at 2.63 and 2.67 Å [distorted UO₅N₂ pentagonal bipyramid]", "C1 and C10": "2 O at 1.23 to 1.29 Å (125 to 126° apart) and 1 C at 1.50 Å", "C2, C3, C5, C7, C8 and C9": "1 H at 1.08 Å, 1 N at 1.33 Å and 1 C at 1.39 Å (N–C–C 120 to 123°)", "C4 and C6": "1 N at 1.34 Å and 2 C at 1.39 to 1.50 Å", "O1 and O8": "1 C at 1.27 to 1.29 Å and 1 U at 2.30 to 2.35 Å", "O2 and O7": "1 C at 1.23 to 1.24 Å", "O3 and O4": "1 U at 1.77 to 1.78 Å", "O5": "2 H at 1.00 and 1.03 Å (104° apart) and 1 U at 2.33 Å", "O6": "2 H at 0.97 and 0.98 Å (105° apart)", "N1 and N2": "2 C at 1.33 to 1.34 Å (117° apart) and 1 U at 2.63 to 2.67 Å", "N3 and N4": "2 C at 1.33 Å (116 to 117° apart)", "H1, H2, H3, H7, H9 and H10": "1 C at 1.08 Å", "H4 and H5": "1 O at 1.00 to 1.03 Å, facing 1 O at 1.51 to 1.61 Å (O–H···O 164 to 178°)", "H6": "1 O at 0.97 Å, facing 1 O at 1.96 Å (O–H···O 145°)", "H8": "1 O at 0.98 Å, facing 1 N at 1.92 Å (O–H···N 164°)"}, "lowest_mixture_of_other_formulas": [{"formula": "(NH4)4UO2(CO3)3", "space_group": "C2/c", "share_of_atoms": 0.636, "formation_energy_eV_per_atom": -1.171, "structure_is_from": "the Materials Project"}, {"formula": "C", "share_of_atoms": 0.236}, {"formula": "C3H3O3N3", "space_group": "C2/c", "share_of_atoms": 0.049, "formation_energy_eV_per_atom": -0.711, "structure_is_from": "the Materials Project"}, {"formula": "U2O5", "space_group": "C2/c", "share_of_atoms": 0.042, "formation_energy_eV_per_atom": -3.517, "structure_is_by_analogy": true}, {"formula": "N2", "space_group": "P4_2/mnm", "share_of_atoms": 0.036, "formation_energy_eV_per_atom": -0.047, "structure_is_from": "the Materials Project"}], "energy_above_that_mixture_meV_per_atom": 213}, "structure": {"cell": {"a": 7.812, "b": 7.732, "c": 11.814, "alpha": 84.42, "beta": 75.73, "gamma": 88.34}, "sites": [["U", "2i", 0.1197, 0.1972, 0.2456], ["C", "2i", 0.0154, 0.5627, 0.3672], ["C", "2i", 0.0959, 0.8155, 0.1001], ["C", "2i", 0.1639, 0.6812, 0.031], ["C", "2i", 0.2095, 0.5685, 0.3589], ["C", "2i", 0.2843, 0.6987, 0.4043], ["C", "2i", 0.3739, 0.8652, 0.118], ["C", "2i", 0.4384, 0.7267, 0.0527], ["C", "2i", 0.4451, 0.4247, 0.6586], ["C", "2i", 0.4803, 0.4432, 0.2973], ["C", "2i", 0.4932, 0.9807, 0.158], ["O", "2i", 0.0309, 0.5599, 0.6854], ["O", "2i", 0.0853, 0.3316, 0.5793], ["O", "2i", 0.0846, 0.0943, 0.3898], ["O", "2i", 0.1495, 0.2902, 0.0982], ["O", "2i", 0.1609, 0.905, 0.7479], ["O", "2i", 0.3186, 0.0464, 0.548], ["O", "2i", 0.3455, 0.0486, 0.8668], ["O", "2i", 0.4162, 0.1064, 0.2129], ["N", "2i", 0.202, 0.9082, 0.1433], ["N", "2i", 0.307, 0.4406, 0.3056], ["N", "2i", 0.3333, 0.6353, 0.0078], ["N", "2i", 0.4578, 0.7023, 0.3949], ["H", "2i", 0.0435, 0.1519, 0.8809], ["H", "2i", 0.077, 0.6111, -0.0066], ["H", "2i", 0.2029, 0.8009, 0.4474], ["H", "2i", 0.2269, 0.9606, 0.6665], ["H", "2i", 0.2296, 0.9418, 0.8026], ["H", "2i", 0.2286, 0.1266, 0.5306], ["H", "2i", 0.3043, 0.4231, 0.6654], ["H", "2i", 0.4124, 0.121, 0.5586], ["H", "2i", 0.4229, 0.3083, 0.965], ["H", "2i", 0.4406, 0.661, 0.7444]], "relaxed_in": "r²SCAN+rVV10", "before_relaxation": {"source": "a measured one from the Crystallography Open Database", "space_group": "P-1", "cell": {"a": 7.824, "b": 8.062, "c": 11.954, "alpha": 87.48, "beta": 75.76, "gamma": 88.38}, "sites": [["U", "2i", 0.1166, 0.1943, 0.2473], ["C", "2i", 0.0069, 0.5535, 0.3633], ["C", "2i", 0.0872, 0.8112, 0.1105], ["C", "2i", 0.1509, 0.6741, 0.0477], ["C", "2i", 0.2013, 0.5597, 0.3561], ["C", "2i", 0.2755, 0.6915, 0.3977], ["C", "2i", 0.3672, 0.8652, 0.1182], ["C", "2i", 0.4286, 0.7269, 0.0579], ["C", "2i", 0.4566, 0.4327, 0.6592], ["C", "2i", 0.4693, 0.4352, 0.299], ["C", "2i", 0.4883, 0.9864, 0.1545], ["O", "2i", 0.0412, 0.5746, 0.6787], ["O", "2i", 0.0881, 0.3365, 0.5898], ["O", "2i", 0.0901, 0.1019, 0.3863], ["O", "2i", 0.1365, 0.279, 0.1064], ["O", "2i", 0.1638, 0.9062, 0.7462], ["O", "2i", 0.3184, 0.0505, 0.555], ["O", "2i", 0.3537, 0.0445, 0.8709], ["O", "2i", 0.4121, 0.1106, 0.2058], ["N", "2i", 0.1958, 0.9104, 0.1451], ["N", "2i", 0.2965, 0.4305, 0.3069], ["N", "2i", 0.3201, 0.6268, 0.0227], ["N", "2i", 0.4504, 0.6942, 0.3883], ["H", "2i", 0.0333, 0.1651, 0.8711], ["H", "2i", 0.072, 0.6113, 0.0214], ["H", "2i", 0.2037, 0.7783, 0.4323], ["H", "2i", 0.2036, 0.9605, 0.6818], ["H", "2i", 0.234, 0.934, 0.787], ["H", "2i", 0.2531, 0.1301, 0.5398], ["H", "2i", 0.3358, 0.4351, 0.6653], ["H", "2i", 0.4159, 0.0884, 0.5611], ["H", "2i", 0.4513, 0.2984, 0.9591], ["H", "2i", 0.4581, 0.6514, 0.7352]]}}, "measured": ["Measured at 293 K: a = 7.824 Å, b = 8.062 Å, c = 11.954 Å, α = 87.48°, β = 75.76° and γ = 88.38° (Lv et al., Dalton transactions, 2019; COD 7048247). The relaxed volume is 5.7% smaller. In the measured cell, the relaxed fractional coordinates put every atom but H within 0.21 Å of its measured place, and every H within 0.33 Å. A measured place of H is often rough, above all where it was found with X-rays, which hardly see H and put it too near the atom that it is bonded to."], "notes_on_the_results": {"notes": ["DFT reaches this structure both by itself and after a learned potential has taken the relaxation's first steps. No distortion of lower symmetry was looked for, except any that an order of spins or orbitals brings, so the crystal may be unstable against one.", "Its volume ends 6% smaller than in the measured structure from which it began. The calculation leaves out thermal and zero-point expansion.", "The strongest bonds, judged by their lengths, form separate UC₁₀O₇N₄H₈ and H₂O groups, and the shortest contact between those is O–H at 1.51 Å. Between atoms other than H it is O–O at 2.54 Å.", "The formation energy is relative to α-U, graphite, O₂ molecules, N₂ molecules and H₂ molecules.", "No moments survive from a start with parallel spins.", "The band gap is direct, at the zone-boundary point k = (0.5, 0.5, 0). The valence bands are as high at a point near k = (0.48, −0.28, 0.36), to within 0.01 eV. The conduction bands are as low at the zone-boundary point k = (0, 0.5, 0.5), to within 0.01 eV. Here k is in the reciprocal axes of the conventional cell.", "Its band edges weren't searched for again with spin–orbit coupling, so its gap with that may be too wide."]}, "run_times": {"relaxation_and_ground_state": ["The learned potential PET-OMat, first guess at the structure, which DFT may not use (66 atoms): 36 s on 4 vCPUs (AMD EPYC).", "r²SCAN+rVV10 single point, 3 runs (66 atoms, 12 k-points): from 9 s to 21 s (spin-polarised) on 16 vCPUs (AMD EPYC), summing to 45 s.", "r²SCAN+rVV10 relaxation, 5 runs (66 atoms): from 51 s (18 k-points, 2 steps) to 9.1 min (12 k-points, 28 steps) on 16 vCPUs, summing to 18 min.", "r²SCAN+rVV10 single point with band energies, 2 runs (66 atoms, 18 k-points): 18 s (bands at 61 k-points) and 39 s (bands at 96 k-points) on 16 vCPUs (AMD EPYC).", "r²SCAN+rVV10+SOC single point with band energies (66 atoms, 12 k-points, bands at 14 k-points): 24 s on 16 vCPUs (AMD EPYC).", "Together these used 5.4 vCPU-hours."]}}